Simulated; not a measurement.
{"material": "amorphous LaNbO₄ on GaN", "family": "amorphous insulators on GaN and silicon carbide", "design": {"channel": "GaN", "host": "Nb", "guest": "La", "share": 0.5, "nitrogen": 0}, "what": "one periodic stack of amorphous LaNbO₄ and GaN(0001), with two interfaces", "formula": "Ga120La17Nb17H18N120O77", "method": "Quenched from the melt with the learned potential PET-MAD, and partly relaxed in r²SCAN with the channel's inner planes held. The barriers use this stack's line-up, HSE06 edges for the channel, and dielectric-dependent PBE0 edges for the vibrating glass. The channel is two mirrored halves, whose backs are capped with hydrogen and face each other across a gap.", "check_against_measurements": {"summary": "Barriers for holes were compared with 18 photoemission values from three groups, mostly of simple oxides on GaN. A change of insulator within one group's values was 0.63 eV off, against 1.03 eV for predicting no change, but among the metal oxides alone it was hardly better than predicting no change. Barriers for electrons failed the same check (1.6 eV off, no better than no change), and oxynitrides, the interface's own dipole and the other properties are unchecked.", "properties": {"barrier for holes": {"bar": "missed, with an error in a change of 0.63 eV, where 0.5 was allowed and predicting no change gives 1.03", "least_change_taken_as_resolved": "0.65 eV"}}, "failed": {"barrier for electrons": "an error in a change of 1.63 eV, against a bar of 0.50 and 1.60 for predicting no change"}}, "known_limit": "Against 12 measured cases on GaN and SiC, ten of this method's conduction edges were within about 0.8 eV, as often high as low. MgO's was about 3 eV too low, and that of an oxide of Al and Ti 1.5 eV too high. So a change in the barrier for electrons between insulators was no better than predicting none.", "caveats": ["By our own rule, a cell is partly crystallised if its cations' strongest Bragg peak is over half a perfect crystal's. Glassy ones have 0.15 to 0.4 of it, and some lie between.", "The hybrid's gaps of these glasses can miss those of real films by about 2 eV either way. Silica's is 9.9 eV against a measured 8.9 (Afanas'ev and Stesmans, 2000), and MgO's barriers on GaN are 2.3 eV for holes and 0.1 for electrons, against a measured 1.2 and 2.8 (Supardan and colleagues, 2019)."], "against_photoemission": "This very pair wasn't compared. In the check's La₂O₃ on GaN, the barrier for holes is 0.97 eV below one group's measured value. This design may miss by another amount.", "quench_ps": 13.8, "partly_crystallised": false, "strongest_bragg_peak_of_the_cations": 0.274, "barriers_ev": {"electrons": 1.096, "holes": 1.109}, "r2scan_gap_at_one_k_point_ev": 2.427, "largest_force_left_ev_angstrom": 0.06, "structure_from_learned_potential": {"lattice_angstrom": [[9.567, 5.524, 0.0], [-9.567, 5.524, 0.0], [0.0, 0.0, 46.52]], "sites_fractional": [["Ga", 0.9999, 0.4983, 0.6043], ["Ga", 0.1656, 0.8309, 0.6035], ["Ga", 0.004, 0.005, 0.602], ["Ga", 0.1654, 0.3327, 0.6038], ["Ga", 0.3289, 0.6671, 0.6042], ["Ga", 0.335, 0.1653, 0.6015], ["Ga", 0.4974, 0.4967, 0.6009], ["Ga", 0.6675, 0.8325, 0.6029], ["Ga", 0.4966, 0.9965, 0.6027], ["Ga", 0.6665, 0.3317, 0.602], ["Ga", 0.8331, 0.6639, 0.6012], ["Ga", 0.8293, 0.1615, 0.6039], ["N", 0.1638, 0.665, 0.5892], ["N", 0.3316, 0.997, 0.5892], ["N", 0.1704, 0.1701, 0.5885], ["N", 0.3312, 0.5008, 0.5901], ["N", 0.4991, 0.8305, 0.5896], ["N", 0.5001, 0.3317, 0.5884], ["N", 0.6659, 0.6655, 0.5892], ["N", 0.8339, 0.9987, 0.5892], ["N", 0.6635, 0.1635, 0.5895], ["N", 0.8337, 0.4985, 0.5888], ["N", 0.9996, 0.8333, 0.5901], ["N", 0.9974, 0.3283, 0.5902], ["Ga", 0.1662, 0.6662, 0.5475], ["Ga", 0.3332, 0.9993, 0.5471], ["Ga", 0.1673, 0.1678, 0.5469], ["Ga", 0.3323, 0.5002, 0.5476], ["Ga", 0.4996, 0.8326, 0.5475], ["Ga", 0.5002, 0.3329, 0.5466], ["Ga", 0.6667, 0.667, 0.547], ["Ga", 0.8334, 0.0002, 0.5473], ["Ga", 0.6664, 0.1661, 0.5473], ["Ga", 0.834, 0.4996, 0.5471], ["Ga", 0.0006, 0.8336, 0.5474], ["Ga", 0.9996, 0.3325, 0.5479], ["N", 0.0, 0.5, 0.5335], ["N", 0.1667, 0.8333, 0.5335], ["N", 0.0, 0.0, 0.5335], ["N", 0.1667, 0.3333, 0.5335], ["N", 0.3333, 0.6667, 0.5335], ["N", 0.3333, 0.1667, 0.5335], ["N", 0.5, 0.5, 0.5335], ["N", 0.6667, 0.8333, 0.5335], ["N", 0.5, 0.0, 0.5335], ["N", 0.6667, 0.3333, 0.5335], ["N", 0.8333, 0.6667, 0.5335], ["N", 0.8333, 0.1667, 0.5335], ["Ga", 0.0, 0.5, 0.4915], ["Ga", 0.1667, 0.8333, 0.4915], ["Ga", 0.0, 0.0, 0.4915], ["Ga", 0.1667, 0.3333, 0.4915], ["Ga", 0.3333, 0.6667, 0.4915], ["Ga", 0.3333, 0.1667, 0.4915], ["Ga", 0.5, 0.5, 0.4915], ["Ga", 0.6667, 0.8333, 0.4915], ["Ga", 0.5, 0.0, 0.4915], ["Ga", 0.6667, 0.3333, 0.4915], ["Ga", 0.8333, 0.6667, 0.4915], ["Ga", 0.8333, 0.1667, 0.4915], ["N", 0.1667, 0.6667, 0.4777], ["N", 0.3333, 1.0, 0.4777], ["N", 0.1667, 0.1667, 0.4777], ["N", 0.3333, 0.5, 0.4777], ["N", 0.5, 0.8333, 0.4777], ["N", 0.5, 0.3333, 0.4777], ["N", 0.6667, 0.6667, 0.4777], ["N", 0.8333, 1.0, 0.4777], ["N", 0.6667, 0.1667, 0.4777], ["N", 0.8333, 0.5, 0.4777], ["N", 0.0, 0.8333, 0.4777], ["N", 1.0, 0.3333, 0.4777], ["Ga", 0.1667, 0.6667, 0.4356], ["Ga", 0.3333, 1.0, 0.4356], ["Ga", 0.1667, 0.1667, 0.4356], ["Ga", 0.3333, 0.5, 0.4356], ["Ga", 0.5, 0.8333, 0.4356], ["Ga", 0.5, 0.3333, 0.4356], ["Ga", 0.6667, 0.6667, 0.4356], ["Ga", 0.8333, 1.0, 0.4356], ["Ga", 0.6667, 0.1667, 0.4356], ["Ga", 0.8333, 0.5, 0.4356], ["Ga", 0.0, 0.8333, 0.4356], ["Ga", 1.0, 0.3333, 0.4356], ["N", 0.0, 0.5, 0.4219], ["N", 0.1667, 0.8333, 0.4219], ["N", 0.0, 0.0, 0.4219], ["N", 0.1667, 0.3333, 0.4219], ["N", 0.3333, 0.6667, 0.4219], ["N", 0.3333, 0.1667, 0.4219], ["N", 0.5, 0.5, 0.4219], ["N", 0.6667, 0.8333, 0.4219], ["N", 0.5, 0.0, 0.4219], ["N", 0.6667, 0.3333, 0.4219], ["N", 0.8333, 0.6667, 0.4219], ["N", 0.8333, 0.1667, 0.4219], ["Ga", 0.0, 0.5, 0.3798], ["Ga", 0.1667, 0.8333, 0.3798], ["Ga", 0.0, 0.0, 0.3798], ["Ga", 0.1667, 0.3333, 0.3798], ["Ga", 0.3333, 0.6667, 0.3798], ["Ga", 0.3333, 0.1667, 0.3798], ["Ga", 0.5, 0.5, 0.3798], ["Ga", 0.6667, 0.8333, 0.3798], ["Ga", 0.5, 0.0, 0.3798], ["Ga", 0.6667, 0.3333, 0.3798], ["Ga", 0.8333, 0.6667, 0.3798], ["Ga", 0.8333, 0.1667, 0.3798], ["N", 0.1667, 0.6667, 0.366], ["N", 0.3333, 1.0, 0.366], ["N", 0.1667, 0.1667, 0.366], ["N", 0.3333, 0.5, 0.366], ["N", 0.5, 0.8333, 0.366], ["N", 0.5, 0.3333, 0.366], ["N", 0.6667, 0.6667, 0.366], ["N", 0.8333, 1.0, 0.366], ["N", 0.6667, 0.1667, 0.366], ["N", 0.8333, 0.5, 0.366], ["N", 0.0, 0.8333, 0.366], ["N", 1.0, 0.3333, 0.366], ["H", 0.3333, 1.0, 0.3441], ["H", 0.1667, 0.1667, 0.3441], ["H", 0.3333, 0.5, 0.3441], ["H", 0.5, 0.8333, 0.3441], ["H", 0.6667, 0.6667, 0.3441], ["H", 0.6667, 0.1667, 0.3441], ["H", 0.8333, 0.5, 0.3441], ["H", 0.0, 0.8333, 0.3441], ["H", 1.0, 0.3333, 0.3441], ["Ga", 0.9965, 0.4991, 0.0017], ["Ga", 0.1675, 0.8345, 0.0017], ["Ga", 0.9946, 0.0054, 0.0016], ["Ga", 0.1674, 0.3374, 0.9997], ["Ga", 0.334, 0.6734, 0.0027], ["Ga", 0.3268, 0.1653, 0.9997], ["Ga", 0.5015, 0.5049, 0.9997], ["Ga", 0.6662, 0.8368, 0.0003], ["Ga", 0.5009, 0.0104, 0.9985], ["Ga", 0.6698, 0.3394, 0.9997], ["Ga", 0.8409, 0.6746, 0.0004], ["Ga", 0.8277, 0.1653, 0.9985], ["N", 0.1634, 0.6663, 0.0152], ["N", 0.333, 0.0038, 0.0136], ["N", 0.1651, 0.1709, 0.0141], ["N", 0.3352, 0.5049, 0.0137], ["N", 0.5007, 0.8427, 0.0135], ["N", 0.4972, 0.3344, 0.0121], ["N", 0.668, 0.6686, 0.0131], ["N", 0.8285, 0.0027, 0.015], ["N", 0.6671, 0.1723, 0.0136], ["N", 0.8339, 0.5041, 0.0145], ["N", 0.0047, 0.8425, 0.0145], ["N", 0.9976, 0.3311, 0.0127], ["Ga", 0.166, 0.6665, 0.0567], ["Ga", 0.334, 0.0008, 0.0557], ["Ga", 0.1666, 0.1671, 0.0559], ["Ga", 0.3337, 0.5001, 0.0559], ["Ga", 0.501, 0.8357, 0.0557], ["Ga", 0.4998, 0.3333, 0.0552], ["Ga", 0.667, 0.6669, 0.0555], ["Ga", 0.8326, 0.0006, 0.0562], ["Ga", 0.6671, 0.1672, 0.0554], ["Ga", 0.8332, 0.5004, 0.0561], ["Ga", 0.0006, 0.8345, 0.0562], ["Ga", 0.9993, 0.332, 0.0554], ["N", 0.0, 0.5, 0.0696], ["N", 0.1667, 0.8333, 0.0696], ["N", 0.0, 0.0, 0.0696], ["N", 0.1667, 0.3333, 0.0696], ["N", 0.3333, 0.6667, 0.0696], ["N", 0.3333, 0.1667, 0.0696], ["N", 0.5, 0.5, 0.0696], ["N", 0.6667, 0.8333, 0.0696], ["N", 0.5, 0.0, 0.0696], ["N", 0.6667, 0.3333, 0.0696], ["N", 0.8333, 0.6667, 0.0696], ["N", 0.8333, 0.1667, 0.0696], ["Ga", 0.0, 0.5, 0.1117], ["Ga", 0.1667, 0.8333, 0.1117], ["Ga", 0.0, 0.0, 0.1117], ["Ga", 0.1667, 0.3333, 0.1117], ["Ga", 0.3333, 0.6667, 0.1117], ["Ga", 0.3333, 0.1667, 0.1117], ["Ga", 0.5, 0.5, 0.1117], ["Ga", 0.6667, 0.8333, 0.1117], ["Ga", 0.5, 0.0, 0.1117], ["Ga", 0.6667, 0.3333, 0.1117], ["Ga", 0.8333, 0.6667, 0.1117], ["Ga", 0.8333, 0.1667, 0.1117], ["N", 0.1667, 0.6667, 0.1254], ["N", 0.3333, 1.0, 0.1254], ["N", 0.1667, 0.1667, 0.1254], ["N", 0.3333, 0.5, 0.1254], ["N", 0.5, 0.8333, 0.1254], ["N", 0.5, 0.3333, 0.1254], ["N", 0.6667, 0.6667, 0.1254], ["N", 0.8333, 1.0, 0.1254], ["N", 0.6667, 0.1667, 0.1254], ["N", 0.8333, 0.5, 0.1254], ["N", 0.0, 0.8333, 0.1254], ["N", 1.0, 0.3333, 0.1254], ["Ga", 0.1667, 0.6667, 0.1675], ["Ga", 0.3333, 1.0, 0.1675], ["Ga", 0.1667, 0.1667, 0.1675], ["Ga", 0.3333, 0.5, 0.1675], ["Ga", 0.5, 0.8333, 0.1675], ["Ga", 0.5, 0.3333, 0.1675], ["Ga", 0.6667, 0.6667, 0.1675], ["Ga", 0.8333, 1.0, 0.1675], ["Ga", 0.6667, 0.1667, 0.1675], ["Ga", 0.8333, 0.5, 0.1675], ["Ga", 0.0, 0.8333, 0.1675], ["Ga", 1.0, 0.3333, 0.1675], ["N", 0.0, 0.5, 0.1812], ["N", 0.1667, 0.8333, 0.1812], ["N", 0.0, 0.0, 0.1812], ["N", 0.1667, 0.3333, 0.1812], ["N", 0.3333, 0.6667, 0.1812], ["N", 0.3333, 0.1667, 0.1812], ["N", 0.5, 0.5, 0.1812], ["N", 0.6667, 0.8333, 0.1812], ["N", 0.5, 0.0, 0.1812], ["N", 0.6667, 0.3333, 0.1812], ["N", 0.8333, 0.6667, 0.1812], ["N", 0.8333, 0.1667, 0.1812], ["Ga", 0.0, 0.5, 0.2233], ["Ga", 0.1667, 0.8333, 0.2233], ["Ga", 0.0, 0.0, 0.2233], ["Ga", 0.1667, 0.3333, 0.2233], ["Ga", 0.3333, 0.6667, 0.2233], ["Ga", 0.3333, 0.1667, 0.2233], ["Ga", 0.5, 0.5, 0.2233], ["Ga", 0.6667, 0.8333, 0.2233], ["Ga", 0.5, 0.0, 0.2233], ["Ga", 0.6667, 0.3333, 0.2233], ["Ga", 0.8333, 0.6667, 0.2233], ["Ga", 0.8333, 0.1667, 0.2233], ["N", 0.1667, 0.6667, 0.2371], ["N", 0.3333, 1.0, 0.2371], ["N", 0.1667, 0.1667, 0.2371], ["N", 0.3333, 0.5, 0.2371], ["N", 0.5, 0.8333, 0.2371], ["N", 0.5, 0.3333, 0.2371], ["N", 0.6667, 0.6667, 0.2371], ["N", 0.8333, 1.0, 0.2371], ["N", 0.6667, 0.1667, 0.2371], ["N", 0.8333, 0.5, 0.2371], ["N", 0.0, 0.8333, 0.2371], ["N", 1.0, 0.3333, 0.2371], ["H", 0.3333, 1.0, 0.259], ["H", 0.1667, 0.1667, 0.259], ["H", 0.3333, 0.5, 0.259], ["H", 0.5, 0.8333, 0.259], ["H", 0.6667, 0.6667, 0.259], ["H", 0.6667, 0.1667, 0.259], ["H", 0.8333, 0.5, 0.259], ["H", 0.0, 0.8333, 0.259], ["H", 1.0, 0.3333, 0.259], ["O", 0.1862, 0.6875, 0.7001], ["Nb", 0.1929, 0.4041, 0.8114], ["O", 0.7855, 0.1306, 0.6429], ["Nb", 0.2089, 0.1865, 0.6629], ["O", 0.9408, 0.2277, 0.7118], ["La", 0.8697, 0.3364, 0.6753], ["O", 0.0884, 0.2577, 0.8446], ["O", 0.0337, 0.0332, 0.641], ["O", 0.6678, 0.919, 0.9082], ["O", 0.7589, 0.0898, 0.7977], ["O", 0.3312, 0.9743, 0.6942], ["O", 0.7552, 0.9382, 0.6962], ["Nb", 0.8781, 0.1344, 0.8289], ["O", 0.9851, 0.3115, 0.8033], ["O", 0.1781, 0.8304, 0.6435], ["O", 0.4556, 0.8901, 0.8083], ["Nb", 0.342, 0.333, 0.9401], ["Nb", 0.302, 0.8243, 0.6701], ["O", 0.206, 0.3528, 0.9602], ["O", 0.6351, 0.6137, 0.69], ["O", 0.0161, 0.7512, 0.8299], ["O", 0.2915, 0.1282, 0.8337], ["O", 0.2907, 0.1605, 0.9589], ["O", 0.9369, 0.9878, 0.8283], ["O", 0.8005, 0.4684, 0.8208], ["O", 0.3279, 0.3217, 0.6903], ["O", 0.5029, 0.0694, 0.9601], ["O", 0.1557, 0.948, 0.7878], ["La", 0.076, 0.3589, 0.8887], ["O", 0.9242, 0.0405, 0.748], ["O", 0.0095, 0.5297, 0.8675], ["O", 0.7262, 0.0027, 0.8515], ["O", 0.662, 0.1118, 0.6924], ["O", 0.5584, 0.0959, 0.8996], ["La", 0.17, 0.9209, 0.7344], ["O", 0.0583, 0.7061, 0.9142], ["O", 0.7954, 0.136, 0.9589], ["O", 0.8445, 0.8365, 0.9197], ["O", 0.8172, 0.6506, 0.6425], ["O", 0.9509, 0.7713, 0.7139], ["La", 0.4319, 0.2534, 0.7862], ["Nb", 0.6343, 0.9678, 0.6657], ["O", 0.8269, 0.2619, 0.853], ["O", 0.5806, 0.6135, 0.8949], ["O", 0.8818, 0.6938, 0.9625], ["O", 0.708, 0.4219, 0.6946], ["Nb", 0.5906, 0.2051, 0.9318], ["O", 0.9491, 0.1287, 0.9082], ["Nb", 0.8002, 0.4138, 0.8676], ["Nb", 0.561, 0.004, 0.7765], ["Nb", 0.1527, 0.5832, 0.7362], ["O", 0.2327, 0.5464, 0.8362], ["O", 0.2409, 0.4884, 0.7203], ["Nb", 0.1268, 0.054, 0.8138], ["O", 0.6619, 0.8378, 0.9612], ["O", 0.2893, 0.3524, 0.9027], ["O", 0.827, 0.6036, 0.8738], ["La", 0.7429, 0.566, 0.9282], ["O", 0.5832, 0.173, 0.8016], ["O", 0.4955, 0.501, 0.9574], ["O", 0.7074, 0.168, 0.7469], ["O", 0.3336, 0.1589, 0.6417], ["La", 0.4913, 0.714, 0.9268], ["O", 0.2507, 0.8198, 0.8595], ["O", 0.2025, 0.7432, 0.7586], ["O", 0.2272, 0.5912, 0.9125], ["O", 0.5046, 0.4861, 0.6413], ["O", 0.6774, 0.6537, 0.8339], ["La", 0.2221, 0.7288, 0.8093], ["O", 0.3273, 0.6892, 0.9631], ["La", 0.5226, 0.1926, 0.7165], ["O", 0.9704, 0.017, 0.9626], ["O", 0.1834, 0.8239, 0.9618], ["La", 0.5443, 0.0672, 0.8504], ["La", 0.7509, 0.5945, 0.7323], ["O", 0.693, 0.3614, 0.9604], ["Nb", 0.0691, 0.7389, 0.8724], ["O", 0.4288, 0.0211, 0.7552], ["La", 0.4746, 0.4347, 0.8625], ["Nb", 0.817, 0.0048, 0.9354], ["Nb", 0.8255, 0.6455, 0.8176], ["La", 0.1493, 0.2434, 0.7332], ["O", 0.1819, 0.3275, 0.6443], ["O", 0.836, 0.6749, 0.7793], ["O", 0.6799, 0.8445, 0.6429], ["Nb", 0.7922, 0.0588, 0.7288], ["O", 0.4726, 0.8167, 0.6855], ["O", 0.4951, 0.3004, 0.9203], ["O", 0.9615, 0.4845, 0.7374], ["O", 0.1629, 0.2034, 0.7895], ["O", 0.4811, 0.9659, 0.643], ["O", 0.3725, 0.4142, 0.8152], ["La", 0.7866, 0.84, 0.8728], ["Nb", 0.1567, 0.6506, 0.9428], ["O", 0.7746, 0.3667, 0.9068], ["O", 0.1965, 0.5125, 0.7774], ["La", 0.8962, 0.8628, 0.6741], ["O", 0.0191, 0.4999, 0.9614], ["O", 0.314, 0.671, 0.6437], ["Nb", 0.664, 0.5011, 0.661], ["O", 0.3159, 0.1766, 0.7424], ["O", 0.602, 0.3205, 0.8586], ["O", 0.6218, 0.3734, 0.7557], ["O", 0.6668, 0.3477, 0.6417], ["La", 0.3867, 0.5601, 0.6767], ["O", 0.9899, 0.4788, 0.6425], ["La", 0.8151, 0.3417, 0.78], ["O", 0.0446, 0.891, 0.8801], ["O", 0.1058, 0.0672, 0.6953], ["O", 0.6229, 0.9096, 0.7524], ["La", 0.0723, 0.9228, 0.9335]]}, "structure_after_r2scan": {"lattice_angstrom": [[9.567, 5.524, 0.0], [-9.567, 5.524, 0.0], [0.0, 0.0, 46.52]], "sites_fractional": [["Ga", 0.9996, 0.4964, 0.6045], ["Ga", 0.1664, 0.8288, 0.604], ["Ga", 0.0037, 0.003, 0.6023], ["Ga", 0.1653, 0.3306, 0.6041], ["Ga", 0.3294, 0.6647, 0.6047], ["Ga", 0.3347, 0.1635, 0.6017], ["Ga", 0.498, 0.4952, 0.6015], ["Ga", 0.668, 0.831, 0.6029], ["Ga", 0.4967, 0.9945, 0.6033], ["Ga", 0.6665, 0.3303, 0.6021], ["Ga", 0.8333, 0.662, 0.6017], ["Ga", 0.8293, 0.1601, 0.6039], ["N", 0.1645, 0.6634, 0.5894], ["N", 0.3319, 0.9953, 0.5894], ["N", 0.1701, 0.1681, 0.5885], ["N", 0.3318, 0.4988, 0.5903], ["N", 0.4993, 0.829, 0.5897], ["N", 0.4998, 0.3302, 0.5885], ["N", 0.6663, 0.6637, 0.5893], ["N", 0.8343, 0.9975, 0.5891], ["N", 0.6632, 0.1619, 0.5896], ["N", 0.8337, 0.4971, 0.5888], ["N", 0.0003, 0.8315, 0.5903], ["N", 0.9976, 0.3269, 0.5902], ["Ga", 0.1663, 0.666, 0.5478], ["Ga", 0.3332, 0.999, 0.5474], ["Ga", 0.1673, 0.1676, 0.5471], ["Ga", 0.3325, 0.5001, 0.5478], ["Ga", 0.4995, 0.8324, 0.5478], ["Ga", 0.5001, 0.3329, 0.5469], ["Ga", 0.6668, 0.6668, 0.5472], ["Ga", 0.8335, 0.0001, 0.5474], ["Ga", 0.6662, 0.1658, 0.5475], ["Ga", 0.834, 0.4996, 0.5472], ["Ga", 0.0006, 0.8333, 0.5477], ["Ga", 0.9997, 0.3324, 0.5481], ["N", 0.0, 0.5, 0.5335], ["N", 0.1667, 0.8333, 0.5335], ["N", 0.0, 0.0, 0.5335], ["N", 0.1667, 0.3333, 0.5335], ["N", 0.3333, 0.6667, 0.5335], ["N", 0.3333, 0.1667, 0.5335], ["N", 0.5, 0.5, 0.5335], ["N", 0.6667, 0.8333, 0.5335], ["N", 0.5, 0.0, 0.5335], ["N", 0.6667, 0.3333, 0.5335], ["N", 0.8333, 0.6667, 0.5335], ["N", 0.8333, 0.1667, 0.5335], ["Ga", 0.0, 0.5, 0.4915], ["Ga", 0.1667, 0.8333, 0.4915], ["Ga", 0.0, 0.0, 0.4915], ["Ga", 0.1667, 0.3333, 0.4915], ["Ga", 0.3333, 0.6667, 0.4915], ["Ga", 0.3333, 0.1667, 0.4915], ["Ga", 0.5, 0.5, 0.4915], ["Ga", 0.6667, 0.8333, 0.4915], ["Ga", 0.5, 0.0, 0.4915], ["Ga", 0.6667, 0.3333, 0.4915], ["Ga", 0.8333, 0.6667, 0.4915], ["Ga", 0.8333, 0.1667, 0.4915], ["N", 0.1667, 0.6667, 0.4777], ["N", 0.3333, 1.0, 0.4777], ["N", 0.1667, 0.1667, 0.4777], ["N", 0.3333, 0.5, 0.4777], ["N", 0.5, 0.8333, 0.4777], ["N", 0.5, 0.3333, 0.4777], ["N", 0.6667, 0.6667, 0.4777], ["N", 0.8333, 1.0, 0.4777], ["N", 0.6667, 0.1667, 0.4777], ["N", 0.8333, 0.5, 0.4777], ["N", 0.0, 0.8333, 0.4777], ["N", 1.0, 0.3333, 0.4777], ["Ga", 0.1667, 0.6667, 0.4356], ["Ga", 0.3333, 1.0, 0.4356], ["Ga", 0.1667, 0.1667, 0.4356], ["Ga", 0.3333, 0.5, 0.4356], ["Ga", 0.5, 0.8333, 0.4356], ["Ga", 0.5, 0.3333, 0.4356], ["Ga", 0.6667, 0.6667, 0.4356], ["Ga", 0.8333, 1.0, 0.4356], ["Ga", 0.6667, 0.1667, 0.4356], ["Ga", 0.8333, 0.5, 0.4356], ["Ga", 0.0, 0.8333, 0.4356], ["Ga", 1.0, 0.3333, 0.4356], ["N", 0.0, 0.5, 0.4219], ["N", 0.1667, 0.8333, 0.4219], ["N", 0.0, 0.0, 0.4219], ["N", 0.1667, 0.3333, 0.4219], ["N", 0.3333, 0.6667, 0.4219], ["N", 0.3333, 0.1667, 0.4219], ["N", 0.5, 0.5, 0.4219], ["N", 0.6667, 0.8333, 0.4219], ["N", 0.5, 0.0, 0.4219], ["N", 0.6667, 0.3333, 0.4219], ["N", 0.8333, 0.6667, 0.4219], ["N", 0.8333, 0.1667, 0.4219], ["Ga", 0.0, 0.5, 0.3798], ["Ga", 0.1667, 0.8333, 0.3798], ["Ga", 0.0, 0.0, 0.3798], ["Ga", 0.1667, 0.3333, 0.3798], ["Ga", 0.3333, 0.6667, 0.3798], ["Ga", 0.3333, 0.1667, 0.3798], ["Ga", 0.5, 0.5, 0.3798], ["Ga", 0.6667, 0.8333, 0.3798], ["Ga", 0.5, 0.0, 0.3798], ["Ga", 0.6667, 0.3333, 0.3798], ["Ga", 0.8333, 0.6667, 0.3798], ["Ga", 0.8333, 0.1667, 0.3798], ["N", 0.1667, 0.6667, 0.366], ["N", 0.3333, 1.0, 0.366], ["N", 0.1667, 0.1667, 0.366], ["N", 0.3333, 0.5, 0.366], ["N", 0.5, 0.8333, 0.366], ["N", 0.5, 0.3333, 0.366], ["N", 0.6667, 0.6667, 0.366], ["N", 0.8333, 1.0, 0.366], ["N", 0.6667, 0.1667, 0.366], ["N", 0.8333, 0.5, 0.366], ["N", 0.0, 0.8333, 0.366], ["N", 1.0, 0.3333, 0.366], ["H", 0.3333, 1.0, 0.3441], ["H", 0.1667, 0.1667, 0.3441], ["H", 0.3333, 0.5, 0.3441], ["H", 0.5, 0.8333, 0.3441], ["H", 0.6667, 0.6667, 0.3441], ["H", 0.6667, 0.1667, 0.3441], ["H", 0.8333, 0.5, 0.3441], ["H", 0.0, 0.8333, 0.3441], ["H", 1.0, 0.3333, 0.3441], ["Ga", 0.9978, 0.4984, 0.0014], ["Ga", 0.1688, 0.8335, 0.0012], ["Ga", 0.9954, 0.0052, 0.0009], ["Ga", 0.1698, 0.3371, 0.9992], ["Ga", 0.3356, 0.6732, 0.0025], ["Ga", 0.3274, 0.1637, 0.9995], ["Ga", 0.503, 0.5043, 0.9993], ["Ga", 0.6672, 0.8362, 0.9999], ["Ga", 0.5023, 0.01, 0.9988], ["Ga", 0.6715, 0.3393, 0.9998], ["Ga", 0.8422, 0.6742, 0.9999], ["Ga", 0.8279, 0.1642, 0.9976], ["N", 0.1647, 0.6657, 0.0151], ["N", 0.334, 0.0028, 0.0136], ["N", 0.1659, 0.1701, 0.0139], ["N", 0.337, 0.5048, 0.0136], ["N", 0.5023, 0.8425, 0.0136], ["N", 0.498, 0.3334, 0.0121], ["N", 0.6694, 0.6683, 0.0131], ["N", 0.8296, 0.0026, 0.0145], ["N", 0.6691, 0.1721, 0.0137], ["N", 0.836, 0.5045, 0.0145], ["N", 0.006, 0.8425, 0.0141], ["N", 0.9988, 0.33, 0.0123], ["Ga", 0.166, 0.6665, 0.0565], ["Ga", 0.3339, 0.0006, 0.0556], ["Ga", 0.1665, 0.167, 0.0556], ["Ga", 0.3339, 0.5001, 0.0557], ["Ga", 0.5012, 0.8358, 0.0556], ["Ga", 0.4997, 0.3332, 0.055], ["Ga", 0.6671, 0.6669, 0.0553], ["Ga", 0.8327, 0.0007, 0.0558], ["Ga", 0.6675, 0.1672, 0.0554], ["Ga", 0.8336, 0.5006, 0.056], ["Ga", 0.0008, 0.8347, 0.0558], ["Ga", 0.9994, 0.3317, 0.0551], ["N", 0.0, 0.5, 0.0696], ["N", 0.1667, 0.8333, 0.0696], ["N", 0.0, 0.0, 0.0696], ["N", 0.1667, 0.3333, 0.0696], ["N", 0.3333, 0.6667, 0.0696], ["N", 0.3333, 0.1667, 0.0696], ["N", 0.5, 0.5, 0.0696], ["N", 0.6667, 0.8333, 0.0696], ["N", 0.5, 0.0, 0.0696], ["N", 0.6667, 0.3333, 0.0696], ["N", 0.8333, 0.6667, 0.0696], ["N", 0.8333, 0.1667, 0.0696], ["Ga", 0.0, 0.5, 0.1117], ["Ga", 0.1667, 0.8333, 0.1117], ["Ga", 0.0, 0.0, 0.1117], ["Ga", 0.1667, 0.3333, 0.1117], ["Ga", 0.3333, 0.6667, 0.1117], ["Ga", 0.3333, 0.1667, 0.1117], ["Ga", 0.5, 0.5, 0.1117], ["Ga", 0.6667, 0.8333, 0.1117], ["Ga", 0.5, 0.0, 0.1117], ["Ga", 0.6667, 0.3333, 0.1117], ["Ga", 0.8333, 0.6667, 0.1117], ["Ga", 0.8333, 0.1667, 0.1117], ["N", 0.1667, 0.6667, 0.1254], ["N", 0.3333, 1.0, 0.1254], ["N", 0.1667, 0.1667, 0.1254], ["N", 0.3333, 0.5, 0.1254], ["N", 0.5, 0.8333, 0.1254], ["N", 0.5, 0.3333, 0.1254], ["N", 0.6667, 0.6667, 0.1254], ["N", 0.8333, 1.0, 0.1254], ["N", 0.6667, 0.1667, 0.1254], ["N", 0.8333, 0.5, 0.1254], ["N", 0.0, 0.8333, 0.1254], ["N", 1.0, 0.3333, 0.1254], ["Ga", 0.1667, 0.6667, 0.1675], ["Ga", 0.3333, 1.0, 0.1675], ["Ga", 0.1667, 0.1667, 0.1675], ["Ga", 0.3333, 0.5, 0.1675], ["Ga", 0.5, 0.8333, 0.1675], ["Ga", 0.5, 0.3333, 0.1675], ["Ga", 0.6667, 0.6667, 0.1675], ["Ga", 0.8333, 1.0, 0.1675], ["Ga", 0.6667, 0.1667, 0.1675], ["Ga", 0.8333, 0.5, 0.1675], ["Ga", 0.0, 0.8333, 0.1675], ["Ga", 1.0, 0.3333, 0.1675], ["N", 0.0, 0.5, 0.1812], ["N", 0.1667, 0.8333, 0.1812], ["N", 0.0, 0.0, 0.1812], ["N", 0.1667, 0.3333, 0.1812], ["N", 0.3333, 0.6667, 0.1812], ["N", 0.3333, 0.1667, 0.1812], ["N", 0.5, 0.5, 0.1812], ["N", 0.6667, 0.8333, 0.1812], ["N", 0.5, 0.0, 0.1812], ["N", 0.6667, 0.3333, 0.1812], ["N", 0.8333, 0.6667, 0.1812], ["N", 0.8333, 0.1667, 0.1812], ["Ga", 0.0, 0.5, 0.2233], ["Ga", 0.1667, 0.8333, 0.2233], ["Ga", 0.0, 0.0, 0.2233], ["Ga", 0.1667, 0.3333, 0.2233], ["Ga", 0.3333, 0.6667, 0.2233], ["Ga", 0.3333, 0.1667, 0.2233], ["Ga", 0.5, 0.5, 0.2233], ["Ga", 0.6667, 0.8333, 0.2233], ["Ga", 0.5, 0.0, 0.2233], ["Ga", 0.6667, 0.3333, 0.2233], ["Ga", 0.8333, 0.6667, 0.2233], ["Ga", 0.8333, 0.1667, 0.2233], ["N", 0.1667, 0.6667, 0.2371], ["N", 0.3333, 1.0, 0.2371], ["N", 0.1667, 0.1667, 0.2371], ["N", 0.3333, 0.5, 0.2371], ["N", 0.5, 0.8333, 0.2371], ["N", 0.5, 0.3333, 0.2371], ["N", 0.6667, 0.6667, 0.2371], ["N", 0.8333, 1.0, 0.2371], ["N", 0.6667, 0.1667, 0.2371], ["N", 0.8333, 0.5, 0.2371], ["N", 0.0, 0.8333, 0.2371], ["N", 1.0, 0.3333, 0.2371], ["H", 0.3333, 1.0, 0.259], ["H", 0.1667, 0.1667, 0.259], ["H", 0.3333, 0.5, 0.259], ["H", 0.5, 0.8333, 0.259], ["H", 0.6667, 0.6667, 0.259], ["H", 0.6667, 0.1667, 0.259], ["H", 0.8333, 0.5, 0.259], ["H", 0.0, 0.8333, 0.259], ["H", 1.0, 0.3333, 0.259], ["O", 0.1945, 0.6795, 0.7015], ["Nb", 0.2031, 0.382, 0.8116], ["O", 0.7872, 0.1291, 0.6428], ["Nb", 0.2065, 0.1815, 0.663], ["O", 0.9474, 0.222, 0.7114], ["La", 0.8722, 0.3323, 0.6759], ["O", 0.0966, 0.224, 0.8435], ["O", 0.0333, 0.0271, 0.6412], ["O", 0.6666, 0.9091, 0.9074], ["O", 0.7725, 0.081, 0.796], ["O", 0.3313, 0.9643, 0.6952], ["O", 0.7591, 0.9346, 0.6957], ["Nb", 0.8801, 0.121, 0.8289], ["O", 0.9938, 0.3086, 0.8065], ["O", 0.1813, 0.8251, 0.6438], ["O", 0.4607, 0.874, 0.8089], ["Nb", 0.3492, 0.3276, 0.9399], ["Nb", 0.3044, 0.8187, 0.6707], ["O", 0.2155, 0.3508, 0.9603], ["O", 0.6374, 0.6084, 0.691], ["O", 0.0343, 0.7421, 0.8296], ["O", 0.3046, 0.1213, 0.8363], ["O", 0.2913, 0.1537, 0.9589], ["O", 0.9327, 0.9687, 0.8282], ["O", 0.8142, 0.4597, 0.8215], ["O", 0.325, 0.3169, 0.6905], ["O", 0.5075, 0.0683, 0.9606], ["O", 0.1624, 0.9555, 0.7898], ["La", 0.0906, 0.3584, 0.8854], ["O", 0.9295, 0.035, 0.7479], ["O", 0.0259, 0.5313, 0.8664], ["O", 0.7228, 0.9974, 0.8503], ["O", 0.6676, 0.1079, 0.6926], ["O", 0.5668, 0.0948, 0.9005], ["La", 0.1711, 0.9077, 0.7376], ["O", 0.0618, 0.7024, 0.9141], ["O", 0.7934, 0.1331, 0.9579], ["O", 0.848, 0.8345, 0.9189], ["O", 0.8186, 0.648, 0.6429], ["O", 0.9523, 0.7619, 0.7154], ["La", 0.4319, 0.2292, 0.7867], ["Nb", 0.6386, 0.9639, 0.6656], ["O", 0.8518, 0.261, 0.8556], ["O", 0.5876, 0.6072, 0.8941], ["O", 0.8843, 0.6922, 0.9621], ["O", 0.7119, 0.417, 0.695], ["Nb", 0.6044, 0.2038, 0.9328], ["O", 0.9486, 0.1239, 0.9076], ["Nb", 0.8121, 0.4061, 0.8674], ["Nb", 0.5674, 0.9915, 0.7777], ["Nb", 0.1648, 0.5795, 0.7379], ["O", 0.2482, 0.5095, 0.8416], ["O", 0.2582, 0.4875, 0.7236], ["Nb", 0.1335, 0.0512, 0.8181], ["O", 0.663, 0.8347, 0.9609], ["O", 0.298, 0.347, 0.9025], ["O", 0.8421, 0.6016, 0.8723], ["La", 0.7503, 0.5622, 0.9272], ["O", 0.5911, 0.158, 0.8033], ["O", 0.5019, 0.4981, 0.9574], ["O", 0.7119, 0.1595, 0.7471], ["O", 0.3332, 0.1572, 0.6417], ["La", 0.4937, 0.7026, 0.9268], ["O", 0.2672, 0.8184, 0.861], ["O", 0.2093, 0.7312, 0.7624], ["O", 0.2324, 0.5885, 0.9125], ["O", 0.5081, 0.4857, 0.6418], ["O", 0.6877, 0.6445, 0.8331], ["La", 0.2335, 0.6998, 0.8135], ["O", 0.332, 0.6878, 0.9631], ["La", 0.5266, 0.1828, 0.7176], ["O", 0.9703, 0.0137, 0.962], ["O", 0.1863, 0.8217, 0.9616], ["La", 0.5281, 0.0542, 0.8521], ["La", 0.7509, 0.5833, 0.7339], ["O", 0.703, 0.362, 0.961], ["Nb", 0.0801, 0.7376, 0.8724], ["O", 0.4347, 0.0135, 0.7572], ["La", 0.4816, 0.4275, 0.8611], ["Nb", 0.8177, 0.0013, 0.9343], ["Nb", 0.8401, 0.6381, 0.8185], ["La", 0.1551, 0.2347, 0.7335], ["O", 0.1793, 0.3221, 0.6442], ["O", 0.8507, 0.6575, 0.7797], ["O", 0.6822, 0.8416, 0.6427], ["Nb", 0.7977, 0.0545, 0.7289], ["O", 0.4769, 0.8143, 0.6857], ["O", 0.5042, 0.296, 0.9217], ["O", 0.9751, 0.4728, 0.7395], ["O", 0.1688, 0.196, 0.7908], ["O", 0.4832, 0.9629, 0.6434], ["O", 0.3886, 0.4003, 0.8137], ["La", 0.7831, 0.8298, 0.8722], ["Nb", 0.1614, 0.6478, 0.9426], ["O", 0.7851, 0.3663, 0.907], ["O", 0.2119, 0.5033, 0.7808], ["La", 0.9018, 0.8567, 0.6757], ["O", 0.0238, 0.4984, 0.9614], ["O", 0.3173, 0.6654, 0.6442], ["Nb", 0.6668, 0.4981, 0.6616], ["O", 0.3159, 0.1605, 0.7423], ["O", 0.6138, 0.3149, 0.8585], ["O", 0.624, 0.3605, 0.7562], ["O", 0.6668, 0.3457, 0.6417], ["La", 0.3916, 0.5577, 0.6783], ["O", 0.9879, 0.4768, 0.6427], ["La", 0.8215, 0.3313, 0.7809], ["O", 0.0549, 0.89, 0.8789], ["O", 0.1075, 0.0608, 0.6953], ["O", 0.6269, 0.9012, 0.7521], ["La", 0.0742, 0.9193, 0.933]]}, "definitions": "The barrier for holes is the channel's valence edge less the insulator's, and that for electrons is the insulator's conduction edge less the channel's. By our own rule, the glass's valence edge passes over one filled level for every 20 anions, which in oxides usually puts it 0.2 to 0.7 eV under the highest, and with nitrogen can put it further. Its conduction edge passes over up to as many empty levels that are spread over fewer than ten atoms.", "run_times": ["r²SCAN and HSE06 on the channel's crystal (4 atoms): 11 s on 16 vCPUs (Intel Xeon).", "melt, quench and vibrations of the glass with PET-MAD, 6 runs (96 atoms): 1,830 to 2,358 s each on 4 vCPUs (AMD EPYC).", "r²SCAN relaxation of the glass in the DFT code, 6 runs (96 atoms): 200 to 916 s each on 16 vCPUs (AMD EPYC).", "levels of the glass in the DFT code, once with HSE06 and twice with dielectric-dependent PBE0, 6 runs (96 atoms): 263 to 400 s each on 16 vCPUs (AMD EPYC, Intel Xeon).", "melt and quench of the insulator on the channel with PET-MAD, 10 runs (279 atoms): 1,415 to 2,935 s each on 16 vCPUs (AMD EPYC).", "r²SCAN relaxation of the stack in the DFT code, 10 runs (369 atoms): 418 to 813 s each on 16 vCPUs (AMD EPYC)."]}